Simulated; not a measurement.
{"formula": "TaNb4C4", "space_group": "I4/m", "property": "surface energy and work function", "of": {"face": "(0 0 1)", "termination": "TaNb4C4, with TaNb4C4 at 2.26 Å beneath it as cut"}, "method": {"name": "r²SCAN on a slab", "program": "dft", "known_error": "In our r²SCAN tests, work functions were 0.2 eV too low on average and up to 0.7 (37 faces of 16 crystals), and five elements' mean surface energies within 21% of measurement; compounds' are untested."}, "notes": ["The surface stress is rough: in our test on one face of a metal, it went from 0.8 to 1.9 N/m with the mesh and the thickness.", "The cut breaks 24.5 Nb–Nb (3.12 to 3.14 Å), 16.3 Nb–C (2.26 Å) and 16.3 Ta–Nb (3.21 Å) bonds per nm², for the two new faces together.", "The slab is bare and stoichiometric. A learned potential (PET-OMat) chose its cut and starting positions, from which r²SCAN relaxed it. A reconstruction may have been missed, and no other thickness was tried.", "The values leave out spin–orbit coupling."], "values": {"surface_energy_J_per_m2": 1.86, "work_function_eV": 3.73, "tensile_surface_stress_averaged_over_directions_N_per_m": 2.8, "outer_atoms_move_out_from_slab_middle_A": {"C": 0.09, "Nb": -0.14, "Ta": -0.09}}, "structure": {"cell": {"a": 6.998, "c": 4.515}, "sites": [["Ta", "2a", 0, 0, 0], ["Nb", "8h", 0.1918, 0.392, 0], ["C", "8h", 0.097, 0.7013, 0]], "relaxed_in": "r²SCAN", "starting_structure": "a calculated one from the Alexandria database", "slab": {"atoms": 45, "thickness_A": 11.3, "surface_cell": {"a": 7.0, "b": 7.0, "gamma": 90.0}}}, "ground_state": {"method": "r²SCAN", "program": "dft", "energy_above_hull_meV_per_atom": 42, "magnetic_order": "none"}, "run_times": {"this_property": ["The learned potential PET-OMat, first guess at the structure, which DFT may not use (9 atoms): 11 s on 4 vCPUs (Intel Xeon).", "The learned potential PET-OMat, screening and relaxations of candidate slabs, 3 runs (at most 112 atoms): from 37 s (1 face) to 3.3 min (14 faces) on 16 vCPUs (AMD EPYC), summing to 4.6 min.", "r²SCAN relaxation in a fixed cell (45 atoms, 36 k-points, cell with vacuum, 7 steps): 74 s on 4 vCPUs (Intel Xeon 6975P-C).", "r²SCAN relaxation in a fixed cell, 2 runs (27 atoms, cell with vacuum): 39 s (49 k-points, 6 steps) and 44 s (64 k-points, 7 steps) on 16 vCPUs (AMD EPYC).", "r²SCAN single point, 6 runs: from 19 s (45 atoms, 64 k-points, cell with vacuum) to 39 s (9 atoms, 1,856 k-points) on 16 vCPUs (AMD EPYC), summing to 2.9 min.", "Together these used 2.5 vCPU-hours.", "These runs were for 3 cuts of its faces together."]}}